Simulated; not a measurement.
{"reaction": "YBr3 + H2O → YBr2(OH) + HBr", "what": "Exchange of Br in yttrium tribromide with H2O, in the gas", "ligands": {"OH": "hydroxo"}, "about": "Each species is calculated as one uncharged molecule in vacuum, in its lowest form found, whatever its form in a real solid, liquid or vapour. Molecules are chosen to fill series, and some have never been made.", "series": ["Exchange of Br in MBr3 with H2O, in the gas", "Exchange of X in YX3 with H2O, in the gas"], "method": {"program": "The DFT code, in Gaussian basis sets, with all electrons and scalar relativity (X2C).", "structures": "Shapes, conformers and spins were searched with the learned potential OrbMol-v2. The lowest few of each spin were then relaxed in PBE0-D3(BJ), which also gave the harmonic vibrations. That used x2c-TZVPPall on C and H, and the energies' basis on other atoms.", "energies": "Single points on those structures, each with a search for lower electronic states, in x2c-TZVPPall (quadruple zeta from K on) with added diffuse functions, and with no counterpoise correction. Open shells are unrestricted, and so is a singlet where that lowers it. Each species has the spin that is lowest in ωB97M-V, which is the main method. ωB97M(2) is a double hybrid.", "CCSD(T)": "On restricted Hartree–Fock orbitals, in x2c-TZVPPall, plus MP2's change on going to x2c-QZVPPall with added diffuse functions. Hf to Hg instead have cc-pwCVTZ-PP and cc-pwCVQZ-PP, with core potentials. The valence is correlated, with any shells just under it, and the rest is frozen. It isn't extrapolated to a complete basis.", "thermal_terms": "An ideal gas at 1 bar, of rigid rotors with PBE0-D3(BJ)'s unscaled harmonic vibrations. The entropy of modes under about 100 cm⁻¹ is damped by Grimme's formula. Only one conformer counts, so entropies and free energies of floppy molecules are rough. All the methods share these terms, and the spin–orbit shift.", "charges_and_bond_orders": "Intrinsic charges and spin populations come from the DFT code's own form of intrinsic atomic orbitals, and bond orders are Wiberg–Mayer indices in similar orbitals.", "spin_orbit_coupling": "Its shift is that of self-consistent two-component PBE0, in a triple-zeta basis with spin–orbit core potentials on heavy atoms. A light degenerate radical has its first-order lowering instead, and a free F, Cl or Br atom has its hydride's shift plus that lowering (an atom's from the DFT code's built-in PBE atom)."}, "check_against_measurements": "This reaction counts as unchecked, as the check had too few cases like it. On 30 measured exchange enthalpies (nearly all the mean, per ligand, of replacing all of a centre's halides, methyls or hydrides with HF or water), ωB97M-V is off by a mean of 5 kJ/mol (11%), and passes the marks that were set beforehand.", "check_of_the_search": "Of 139 random reactions that were searched again, with 2.5 times the effort and other random starts, 0 of 263 species and 2 of 32 saddles came out over 4 kJ/mol lower. The largest fall in a barrier was 41 kJ/mol (13%). The reaction enthalpies moved by a mean of 0.1 kJ/mol (0.04%). That leaves out 1 whose repeat hadn't ended.", "products_less_reactants": {"enthalpy_at_298_K_kJ_per_mol": {"ωB97M-V": 34.0, "PBE0-D3(BJ)": 42.4, "r²SCAN-D4": 38.5, "ωB97M(2)": 38.1, "CCSD(T)": 38.6}, "agreement": "The 5 values agree on its sign. They span 8 kJ/mol, or 25% of ωB97M-V's.", "its_parts_kJ_per_mol": {"ωB97M-V electronic energy": 44.4, "spin–orbit shift": 0.1, "PBE0-D3(BJ) zero-point energy": -9.9, "heating to 298 K": -0.6}, "PBE0-D3(BJ)_entropy_at_298_K_J_per_mol_K": 11, "ωB97M-V_Gibbs_energy_at_1_bar_kJ_per_mol": {"298 K": 31, "500 K": 28, "700 K": 24}, "D3(BJ)_dispersion's_part_of_PBE0's_value_kJ_per_mol": 2.2}, "barrier": {"path": "One step, in the reactant's spin, in which one molecule of the co-reactant binds to the centre, and passes a hydrogen to the leaving ligand's donor atom. No other mechanism was searched, and one may be faster. Any complex of the two reactants isn't calculated here. Where a Lewis acid meets a base such as NH3 or H2O, the barrier from their complex can be higher by 100 kJ/mol or more.", "no_result": "In 48 tries the learned potential OrbMol-v2 found no saddle point that joins these reactants and products. That doesn't show that there is none."}, "species": [{"species": "YBr3", "name": "yttrium tribromide", "formula": "Br3Y", "spin": "singlet", "starts_relaxed": {"by the learned potential": 16, "by DFT, until clearly higher": 3}, "in_PBE0-D3(BJ)": {"bonds_to_the_centre": [{"ligand": "Br", "count": 3, "distances_Å": {"Y–Br": 2.58}, "bond_order": 0.99, "relaxed_force_constant_N_per_m": 168, "ligand's_intrinsic_charge_e": -0.4}], "angles_degrees": {"Br–Y–Br": [120]}, "centre's_charge_e": {"intrinsic": 1.2, "Bader": 2.08}, "dipole_moment_D": 0.0, "highest_filled_level_eV": -8.47, "orbital_gap_eV": 5.58, "zero_point_energy_kJ_per_mol": 5.5, "entropy_at_298_K_J_per_mol_K": 369, "strongest_harmonic_infrared_bands_[cm⁻¹,km/mol]": [[291, 177]], "atoms_Å": "Y 0.000 0.000 0.000; Br 1.235 -1.512 -1.686; Br 0.045 2.562 -0.297; Br -1.278 -1.050 1.980"}}, {"species": "H2O", "name": "water", "formula": "H2O", "smiles": "O", "spin": "singlet"}, {"species": "YBr2(OH)", "name": "dibromo(hydroxo)yttrium", "formula": "HBr2OY", "spin": "singlet", "starts_relaxed": {"by the learned potential": 24, "by DFT, until clearly higher": 3}, "in_PBE0-D3(BJ)": {"bonds_to_the_centre": [{"ligand": "Br", "count": 2, "distances_Å": {"Y–Br": 2.614}, "bond_order": 0.9, "relaxed_force_constant_N_per_m": 153, "ligand's_intrinsic_charge_e": -0.46}, {"ligand": "OH", "count": 1, "distances_Å": {"Y–O": 1.968}, "bond_order": 1.05, "relaxed_force_constant_N_per_m": 358, "ligand's_intrinsic_charge_e": -0.4}], "angles_degrees": {"Br–Y–Br": [123], "Br–Y–O": [119]}, "centre's_charge_e": {"intrinsic": 1.32, "Bader": 2.16}, "dipole_moment_D": 3.18, "highest_filled_level_eV": -8.12, "orbital_gap_eV": 5.73, "zero_point_energy_kJ_per_mol": 36.4, "entropy_at_298_K_J_per_mol_K": 370, "strongest_harmonic_infrared_bands_[cm⁻¹,km/mol]": [[222, 16], [286, 254], [427, 145], [664, 197], [3994, 211]], "atoms_Å": "Y 0.000 0.000 0.000; Br -0.649 1.062 -2.298; Br 2.387 -0.942 0.495; O -1.366 -0.092 1.414; H -2.029 -0.135 2.097"}}, {"species": "HBr", "name": "hydrogen bromide", "formula": "HBr", "smiles": "Br", "spin": "singlet"}], "run_times": ["search over shapes, conformers and spins, with the learned potential OrbMol-v2, 4 runs (2 to 5 atoms): 10 to 24 s each on 4 vCPUs (AMD EPYC).", "PBE0-D3(BJ) relaxations and vibrations, in the DFT code, 4 runs (2 to 5 atoms): 6 to 607 s each on 4 vCPUs (AMD EPYC).", "single points in four functionals, with PBE0's charges and bond orders, in the DFT code, 4 runs (2 to 5 atoms): 10 to 142 s each on 4 vCPUs (AMD EPYC).", "PBE0 single points without and with spin–orbit coupling, in the DFT code, 4 runs (2 to 5 atoms): 3 to 17 s each on 4 vCPUs (AMD EPYC).", "CCSD(T) in a triple-zeta basis, and MP2 in a quadruple-zeta one, in the DFT code (4 atoms): 27 s on 16 vCPUs (AMD EPYC).", "CCSD(T) in a triple-zeta basis, and MP2 in a quadruple-zeta one, in the DFT code, 2 runs (2 to 3 atoms): 3 s each on 4 vCPUs (AMD EPYC).", "CCSD(T) in a triple-zeta basis, and MP2 in a quadruple-zeta one, in the DFT code (5 atoms): 45 s on 8 vCPUs (AMD EPYC).", "search for the saddle point, with the learned potential OrbMol-v2 (7 atoms): 157 s on 4 vCPUs (AMD EPYC)."]}